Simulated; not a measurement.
{"formula": "Ag2Sn3Se6", "space_group": "C2/m", "property": "Mössbauer parameters", "of": {"nucleus": "119Sn"}, "method": {"name": "r²SCAN", "program": "dft", "known_error": "In our tests its isomer shifts missed 27 measured ones by 0.12 mm/s on average, and its splittings were typically a quarter off, and too large for tin(II)."}, "notes": ["The parameters are for atoms at rest. Velocities are for the γ ray of 23.87 keV. The splitting has the sign of eQVzz, for the excited level's tabulated quadrupole moment Q of −132 mb (Stone, IAEA, INDC(NDS)-0833, 2021). A site's number counts its element's sites in the structure's order.", "The isomer shift is against CaSnO₃ or SnO₂, from the density at the nucleus by a straight line that is fitted to the measured shifts of 27 sites. How well it ranks similar crystals hasn't been tested.", "Spin–orbit coupling is left out, which can move the gradients at and beside Sn. In our tests it moved some heavy elements' by next to nothing, and Bi's in Bi₂Se₃ by over half.", "Where the asymmetry is near 1, the signs and Vzz's axis say little."], "structure": {"cell": {"a": 6.864, "b": 11.894, "c": 6.969, "beta": 109.4}, "sites": [["Ag", "4g", 0, 0.1657, 0], ["Sn", "2c", 0, 0, 0.5], ["Sn", "4h", 0, 0.3328, 0.5], ["Se", "4i", 0.246, 0, 0.2483], ["Se", "8j", 0.2476, 0.1688, 0.7469]], "relaxed_in": "r²SCAN", "starting_structure": "a calculated one from the Alexandria database"}, "values": {"sites": {"Sn1": {"isomer_shift_mm_per_s": 2.44, "quadrupole_splitting_mm_per_s": -0.2, "Vzz_1e21_V_per_m2": 2.17, "asymmetry": 0.91, "Vzz_axis": "at 88° to its shortest bond (to Se)"}, "Sn2": {"isomer_shift_mm_per_s": 2.4, "quadrupole_splitting_mm_per_s": -0.13, "Vzz_1e21_V_per_m2": 1.58, "asymmetry": 0.31, "Vzz_axis": "at 79° to its shortest bond (to Se)"}}, "mean_isomer_shift_mm_per_s": 2.42}, "ground_state": {"method": "r²SCAN", "program": "dft", "energy_above_hull_meV_per_atom": 6, "magnetic_order": "none"}, "notes_on_the_results": {"notes": ["By Löwdin's projections, Sn1's valence shell holds 1.55 s and 1.93 p electrons, of which the p orbital along the axis of Vzz holds 0.63 electrons, and the two across it 0.65 each on average; Sn2's valence shell holds 1.53 s and 1.94 p electrons, of which the p orbital along the axis of Vzz holds 0.64 electrons, and the two across it 0.65 each on average. These counts move charge from anions to cations, so they compare only between sites with like neighbours, and to about 0.03 electron. In our tests an imbalance of under 0.2 electron followed the gradient poorly. In a few test crystals an s electron was worth about +3.6 mm/s of shift, and a p electron −0.4."]}, "run_times": {"this_property": ["r²SCAN single point with electric field gradients, 2 runs (11 atoms): 13 s (7×7×7 k-mesh) and 23 s (768 k-points) on 16 vCPUs (AMD EPYC).", "r²SCAN single point (11 atoms, 7×7×7 k-mesh): 23 s on 16 vCPUs (AMD EPYC).", "Together these used 16 vCPU-minutes."]}}